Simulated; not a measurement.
{"formula": "Cu4Au4Zn", "space_group": "I4/mmm", "property": "electric field gradients and quadrupole couplings", "method": {"name": "r²SCAN", "program": "dft", "known_error": "These runs use's own PAW data, which differ from the ground state's."}, "notes": ["The gradients are for atoms at rest. Vzz is the tensor's principal value of largest size. A coupling is the size of eQVzz/h, for the isotope's tabulated quadrupole moment Q (Stone, IAEA, INDC(NDS)-0833, 2021).", "Spin–orbit coupling is left out, which can move the gradients at and beside Au. In our tests it moved some heavy elements' by next to nothing, and Bi's in Bi₂Se₃ by over half."], "caution": "Some of these results are doubtful; see the notes after them.", "structure": {"cell": {"a": 8.25, "c": 3.828}, "sites": [["Cu", "8h", 0.3366, 0.3366, 0], ["Au", "8i", 0.316, 0, 0], ["Zn", "2a", 0, 0, 0]], "relaxed_in": "r²SCAN", "starting_structure": "a calculated one from the Alexandria database"}, "values": {"sites": {"Cu": {"Vzz_1e21_V_per_m2": 1.86, "asymmetry": 0.55, "isotope": "63Cu", "quadrupole_coupling_size_MHz": 9.9, "highest_NQR_line_MHz": 5.19}, "Au": {"Vzz_1e21_V_per_m2": 2.71, "asymmetry": 0.7, "Vzz_axis": "at right angles to c (towards a neighbouring Zn)", "isotope": "197Au", "quadrupole_coupling_size_MHz": 35.9, "highest_NQR_line_MHz": 19.3}, "Zn": {"Vzz_1e21_V_per_m2": 3.58, "asymmetry": 0.0, "isotope": "67Zn", "quadrupole_coupling_size_MHz": 10.6, "highest_NQR_line_MHz": 3.17}}}, "ground_state": {"method": "r²SCAN", "program": "dft", "energy_above_hull_meV_per_atom": 9, "magnetic_order": "none"}, "notes_on_the_results": {"notes": ["At Au, a coarser mesh of k-points changes the gradient by 15%.", "By Löwdin's projections in the DFT code, Au's d orbitals hold 9.76 electrons, and dxy + dx²−y² − (dxz + dyz)/2 − dz² is +0.01, with z along the axis of Vzz. These counts move charge from anions to cations, so they compare only between sites with like neighbours, and to about 0.03 electron. A positive imbalance makes Vzz more positive, but uneven p orbitals, which aren't counted, often outweigh it.", "The gradient at Au is less sure than the known error says. Those of linear gold(I) were 11 to 38% too small, and those of square-planar gold(III) up to 1.9 mm/s off, most of all where the measured one is near zero.", "At Cu and Zn, a coarser mesh of k-points may change the gradient by up to a quarter, or by 0.04 × 10²¹ V/m² where it is small."]}, "run_times": {"this_property": ["r²SCAN single point with electric field gradients (9 atoms, 3,000 k-points): 31 s on 4 vCPUs (Intel Xeon).", "r²SCAN single point with electric field gradients on a coarser k-mesh as a check (9 atoms, 1,536 k-points): 66 s on 4 vCPUs (Intel Xeon).", "r²SCAN single point (9 atoms, 648 k-points): 32 s on 4 vCPUs (AMD EPYC).", "Together these used 8.6 vCPU-minutes."]}}